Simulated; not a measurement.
{"formula": "CmS2", "space_group": "P2_1/c", "property": "relaxed structure and formation energy", "method": {"name": "r²SCAN", "program": "dft", "known_error": "On compounds of Pa to Cm in our tests, with or without rVV10, it missed over 50 measured formation enthalpies by 0.07 to 0.08 eV per atom and 147 volumes by 2.2% on average."}, "notes": ["DFT took every step of the relaxation. No distortion of lower symmetry was looked for, except any that an order of spins or orbitals brings, so the crystal may be unstable against one.", "The values with spin–orbit coupling rest on a further run, with no atom moved and the spins started along c. All the others leave it out. With Pa to Cm we haven't tested the coupling's effect on the formation energy against measurement, and it can differ much between functionals and between programs.", "The hull is built from a list of measured and predicted phases of these elements, in the same method. Most of those were relaxed by a learned potential and then loosely by DFT, which in a few left the potential's cell as it was.", "In our tests the cohesive energies of Th to Cm missed by up to 1 eV per atom.", "The density takes Cm's mass number as 247.", "A label such as S1 counts that element's sites, in the structure's order.", "Nearly all the compounds of Cm from which the hull is built are copies of like elements' compounds, so a missing competing phase is likelier than usual.", "Curium has no stable isotope, so this crystal is radioactive.", "Its gap is called direct or indirect in the zone of the magnetic cell, which is twice as large as the crystal's primitive cell and folds its bands.", "r²SCAN can choose the wrong magnetic order, or give one to a crystal that really has none."], "caution": "Some of these results are doubtful; see the notes after them.", "values": {"formation_energy_eV_per_atom": -1.91, "energy_above_hull_meV_per_atom": 2, "cohesive_energy_eV_per_atom": 5.14, "band_gap_eV": 0.94, "gap_is_direct": true, "least_direct_gap_eV": 0.94, "density_g_per_cm3": 8.07, "volume_Å3_per_atom": 21.33, "magnetic_order": "antiferromagnetic", "kind_of_order_is_decided_in_this_method": true, "net_moment_μB_per_formula_unit": 0.0, "formation_energy_with_spin_orbit_eV_per_atom": -1.887, "band_gap_with_spin_orbit_eV": 0.92, "dimensions_of_bonding": 3, "is_polar": false, "nearest_neighbours_Å": {"S–S": 2.14, "Cm–S": 2.81}, "neighbours": {"Cm": "9 S at 2.81 to 3.11 Å", "S1": "5 Cm at 2.81 to 3.11 Å", "S2": "1 S at 2.14 Å and 4 Cm at 2.83 to 3.11 Å"}, "shortest_distances_of_other_pairs_Å": {"Cm–Cm": 4.0}, "lowest_mixture_of_other_formulas": [{"formula": "Cm10S19", "space_group": "P4_2/n", "share_of_atoms": 0.967, "formation_energy_eV_per_atom": -1.977, "structure_is_by_analogy": true}, {"formula": "S", "share_of_atoms": 0.033}], "energy_above_that_mixture_meV_per_atom": 2}, "structure": {"cell": {"a": 8.022, "b": 3.997, "c": 7.984, "beta": 90.03}, "sites": [["Cm", "4e", 0.2243, 0.2085, 0.3692], ["S", "4e", 0.132, 0.7364, 0.1256], ["S", "4e", 0.4968, 0.6568, 0.3915]], "relaxed_in": "r²SCAN", "before_relaxation": {"source": "a guess, made by putting other elements into another crystal's structure, with its cell estimated from like compounds, by learned potentials and a fit to DFT's volumes", "space_group": "P2_1/c", "cell": {"a": 8.03, "b": 3.995, "c": 7.982, "beta": 90.26}, "sites": [["Cm", "4e", 0.2243, 0.211, 0.3707], ["S", "4e", 0.1323, 0.7387, 0.1256], ["S", "4e", 0.497, 0.6561, 0.3918]]}}, "notes_on_the_results": {"notes": ["Through its 9 S, Cm shares faces with 4 Cm, edges with 8 Cm, and corners with 4 Cm.", "The formation energy is relative to antiferromagnetic distorted double hcp Cm and orthorhombic S₈.", "Another structure of this formula, one built by analogy with a form of CeS₂, in space group Pnma, lies 4 meV per atom above the crystal, which counts as a tie, and has nearly the same volume.", "The relaxed crystal is itself among the listed phases, one built by analogy with a form of SmS₂.", "At its size, the gap in r²SCAN is typically 20 to 40% too narrow, by our tests, and can be under half the real one."]}, "run_times": {"relaxation_and_ground_state": ["r²SCAN single point, 7 runs (12 atoms, spin-polarised): from 26 s (40 k-points) to 53 s (60 k-points, light settings) on 4 vCPUs (Intel Xeon), summing to 5.1 min.", "r²SCAN single point, 15 runs (spin-polarised): from 6 s (12 atoms, 60 k-points, light settings) to 53 s (24 atoms, 96 k-points) on 16 vCPUs, summing to 4.9 min.", "r²SCAN relaxation (12 atoms, 72 k-points, spin-polarised, 7 steps): 61 s on 16 vCPUs (Intel Xeon).", "r²SCAN single point with band energies, 3 runs (24 atoms, spin-polarised): from 31 s (36 k-points, bands at 11 k-points) to 63 s (96 k-points, bands at 132 k-points) on 16 vCPUs, summing to 2.1 min.", "r²SCAN+SOC single point with band energies (24 atoms, 36 k-points, bands at 11 k-points): 6.2 min on 16 vCPUs (AMD EPYC).", "Together these used 4.1 vCPU-hours."]}}